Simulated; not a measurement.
{"formula": "Cs2NbNiS4", "space_group": "Fddd", "property": "electric field gradients and quadrupole couplings", "method": {"name": "r²SCAN+rVV10", "program": "our DFT code", "known_error": "In our tests on 74 crystals, none a known magnet or with a U, 83 quadrupole couplings lay typically 10% from the measured ones, but small ones can be far off, and in four salts with nearly degenerate d orbitals Fe's Mössbauer splittings were mostly 1.6 to 3 times too large."}, "notes": ["The gradients are for atoms at rest. Vzz is the tensor's principal value of largest size. A coupling is the size of eQVzz/h, for the isotope's tabulated quadrupole moment Q (Stone, IAEA, INDC(NDS)-0833, 2021).", "The gradient at Ni is less sure than the known error says. In our repeats of gradients over 0.3 × 10²¹ V/m² that passed our other checks, our DFT code's and VASP's sizes differed by over a quarter at 17 of 48 sites of Ni and 12 of 44 of Ir, against 4% of all others.", "The gradients are those of the magnetic state, whose order, uneven filling of the orbitals or slight distortion can give a site a gradient or an asymmetry that the structure's symmetry forbids. Where it makes a site's atoms differ, the largest is given. An NQR line leaves out the hyperfine field of that order, which would split it.", "The remaining notes are on the crystal's structure and ground state.", "r²SCAN's large moments can open a gap in a chalcogenide or pnictide of Fe, Co or Ni that is really a metal, as FeSe is, though a real gap may also be over twice as wide.", "r²SCAN+rVV10 can choose the wrong magnetic order, or give one to a crystal that really has none."], "caution": "Some of these results are doubtful; see the notes after them.", "values": {"sites": {"Cs": {"Vzz_1e21_V_per_m2": -3.69, "asymmetry": 0.86, "isotope": "133Cs", "quadrupole_coupling_size_MHz": 0.306, "highest_NQR_line_MHz": 0.06}, "Ni": {"Vzz_1e21_V_per_m2": -17.2, "asymmetry": 0.17, "isotope": "61Ni", "quadrupole_coupling_size_MHz": 67.6, "highest_NQR_line_MHz": 33.9}, "Nb": {"Vzz_1e21_V_per_m2": -8.02, "asymmetry": 0.25, "Vzz_axis": "along a", "isotope": "93Nb", "quadrupole_coupling_size_MHz": 62.1, "highest_NQR_line_MHz": 10.3}, "S": {"Vzz_1e21_V_per_m2": 4.24, "asymmetry": 0.03, "isotope": "33S", "quadrupole_coupling_size_MHz": 7.11, "highest_NQR_line_MHz": 3.55}}}, "structure": {"origin_choice": 2, "cell": {"a": 5.582, "b": 13.78, "c": 24.763}, "sites": [["Cs", "16g", 0.125, 0.125, 0.4484], ["Ni", "8a", 0.125, 0.125, 0.125], ["Nb", "8b", 0.125, 0.125, 0.625], ["S", "32h", 0.1223, 0.2838, 0.3225]], "relaxed_in": "r²SCAN+rVV10", "starting_structure": "a calculated one from the Alexandria database"}, "ground_state": {"method": "r²SCAN+rVV10", "program": "our DFT code", "energy_above_hull_meV_per_atom": 14, "magnetic_order": "antiferromagnetic"}, "notes_on_the_results": {"notes": ["By Löwdin's projections, Nb's d orbitals hold 4.01 electrons, and dxy + dx²−y² − (dxz + dyz)/2 − dz² is −0.11, with z along the axis of Vzz. These counts move charge from anions to cations, so they compare only between sites with like neighbours, and to about 0.03 electron. A positive imbalance makes Vzz more positive, but uneven p orbitals, which aren't counted, often outweigh it.", "Where the asymmetry is near 1, Vzz's sign and axis say little."]}, "run_times": {"this_property": ["Our DFT code, r²SCAN+rVV10 single point with electric field gradients (32 atoms, 60 k-points, spin-polarised): 58 s on 16 vCPUs (AMD EPYC).", "Our DFT code, r²SCAN+rVV10 single point (32 atoms, 60 k-points, spin-polarised): 2.6 min on 16 vCPUs (Intel Xeon).", "Together these used 58 vCPU-minutes."]}}